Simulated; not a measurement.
{"material": "amorphous SiO₂/largely crystalline HfO₂ with an oxide layer of 50% Mg and 50% U", "family": "dipole layers between amorphous silica and largely crystalline hafnia", "design": {"dopant": "U", "codopant": "Mg", "share": 50}, "added_cations_1e14_per_cm2": {"Mg": 3.63, "U": 3.63}, "method": "Learned potentials made this structure. NEP89 quenched the two films, and PET-MAD relaxed them, and then, with every mass set to 25 u, melted the middle of the stack at 5000 K, held it at 3200 K for 4.5 ps, cooled it to 1400 K in 9 ps and then to 100 K, and relaxed it. r²SCAN at 500 eV (PAW, Γ point, dipole correction) then relaxed it for up to 12 steps, towards 0.12 eV/Å. Atoms tagged 0 stayed where the potentials put them, and those tagged 2 moved as one body. The undoped stacks' and crystalline oxides' values were calculated beforehand in the DFT code, with the same PAW files. A threshold shift is the vacuum step of a blank, which is the same stack with a layer of HfO₂, less this stack's.", "check_against_measurements": "This method missed its check: for six elements, differences between mean shifts were 0.32 V off, where 0.25 was allowed and predicting no change gives 0.44. That supports a large change's direction, and not its size. The other quantities are unchecked. No measured shift was compared for U.", "limits": "There is no silicon channel, gate metal or fixed charge, and the layer was put at the interface by hand. The potentials have no explicit long-range electrostatics. PET-MAD's energies favour large dipoles more than r²SCAN's do, so it probably exaggerates differences between layers. The slab's free faces can set its gap. The melt's height is fixed by an assumed volume for each oxide, which the added thickness mostly repeats.", "note": "This is one small glass. Its step scatters from glass to glass by 0.6 to 1.2 V, depending on the layer, so only the mean of many is a prediction. A state's shares are as the DFT code divides it among the atoms, and another division would give other shares.", "zero_of_the_shifts": "The blank only adds HfO₂ to HfO₂, which should shift nothing, yet its vacuum step lies 0.26 ± 0.05 V from that of the stack with no layer, for an unknown cause. So the zero of these shifts is unsure by about that much, and those from the blank were mostly more negative than the measured ones.", "threshold_shift_of_all_cells_V": {"mean": -0.366, "standard_error": 0.068, "cells": 126, "mean_from_the_stack_with_no_layer": -0.092}, "r2SCAN": {"vacuum_step_hafnia_less_silica_eV": -1.577, "slab_gap_eV": 1.319, "highest_filled_state_shares": {"Si": 0.02, "O": 0.77, "Hf": 0.01, "Mg": 0.0, "U": 0.21}, "lowest_empty_state_shares": {"Si": 0.0, "O": 0.09, "Hf": 0.0, "Mg": 0.0, "U": 0.9}, "threshold_shift_V": -0.275, "largest_force_left_eV_per_angstrom": 0.087, "dopants": {"Mg": {"effective_coordination_number": 4.3, "oxygen_bond_angstrom": 2.017, "share_of_its_oxygens_on_Si": 0.61, "share_of_its_oxygens_on_Hf": 0.44}, "U": {"effective_coordination_number": 4.36, "oxygen_bond_angstrom": 2.018, "share_of_its_oxygens_on_Si": 0.45, "share_of_its_oxygens_on_Hf": 0.35}}, "Si_O_Si_bridges": 37, "oxygens_on_one_Si": 23, "O_O_bonds": 0}, "structure_from_the_learned_potentials": {"cell_angstrom": [10.5, 10.5, 29.0], "elements": "Si Si Si O O O O O Si O O O O O O O O O Si O Si O O O Si O O O O O Si O Si O O Si Si O Si Si Si O O O Si O O O Si O O Si O Si Si O O O O O O O O Si O O O Si Si O Si Si Hf O O Hf Hf O Hf O O O O O O Hf O Hf O Hf Hf O O Hf Hf O O O O Hf O O Hf O O O O Hf Hf Hf O Hf O O O O O Hf O O O O O Hf O Hf Hf O Hf O O O Hf O Hf O O O O O Hf O O O O O Mg U O Mg O O O O O Mg U O O O O O O O U Mg U O", "tags": "101000110010010110110100101010110101100011110110011011010001100101011000122122212221121222221212122211121121112211112121112121221111222221211121111111111111111111111111", "positions_angstrom": [[3.522, 5.881, 11.923], [5.356, 6.507, 5.759], [5.586, 1.507, 9.048], [4.18, 5.397, 5.598], [1.628, 4.806, 5.527], [1.114, 8.47, 7.693], [4.882, 2.27, 10.278], [2.734, 4.73, 12.716], [8.049, 5.33, 5.971], [6.78, 2.412, 8.424], [8.862, 1.482, 12.662], [6.089, 2.103, 5.907], [2.906, 4.525, 7.822], [1.312, 1.153, 10.59], [0.042, 10.028, 5.895], [10.128, 3.658, 11.629], [8.895, 9.742, 17.64], [6.75, 5.894, 5.166], [2.833, 5.592, 9.07], [7.155, 8.161, 13.959], [1.043, 8.726, 6.101], [5.681, 7.996, 9.581], [2.514, 9.02, 5.542], [9.442, 9.755, 8.227], [0.368, 1.901, 9.431], [4.476, 9.098, 7.445], [0.753, 8.959, 10.257], [7.927, 3.803, 6.479], [1.629, 9.83, 12.546], [8.487, 1.21, 6.676], [0.157, 4.649, 10.399], [9.349, 1.751, 10.01], [0.017, 8.71, 8.851], [8.653, 10.294, 14.778], [3.513, 2.834, 5.886], [1.811, 0.958, 12.143], [8.95, 2.515, 11.428], [0.571, 7.324, 5.441], [4.574, 1.642, 6.258], [4.758, 7.742, 8.279], [4.833, 1.993, 11.876], [7.552, 3.33, 11.203], [6.128, 0.059, 9.505], [6.135, 1.106, 12.276], [0.358, 5.767, 5.88], [0.836, 3.431, 9.441], [5.856, 8.683, 16.743], [5.62, 6.753, 7.342], [9.351, 6.058, 8.405], [1.416, 5.706, 9.848], [9.237, 4.973, 9.566], [4.083, 9.208, 5.864], [3.858, 5.386, 10.367], [5.45, 5.172, 16.387], [9.804, 0.37, 7.099], [9.567, 7.45, 9.183], [4.896, 7.964, 5.14], [0.142, 5.61, 7.5], [4.504, 1.344, 7.863], [7.95, 6.926, 18.386], [2.688, 7.305, 12.091], [0.369, 1.413, 7.803], [4.37, 0.25, 5.441], [1.47, 10.107, 16.988], [9.456, 5.36, 5.144], [1.118, 8.94, 18.103], [3.315, 7.041, 8.446], [9.295, 9.582, 16.058], [6.114, 9.276, 10.491], [8.207, 6.273, 7.292], [3.06, 4.377, 6.199], [7.349, 2.369, 6.888], [4.796, 10.092, 15.973], [9.879, 5.224, 23.804], [6.382, 8.031, 23.859], [8.185, 0.174, 19.49], [1.132, 9.182, 23.428], [9.881, 10.474, 23.805], [8.13, 3.932, 23.433], [1.206, 3.628, 18.994], [1.131, 7.712, 22.038], [1.129, 5.188, 21.846], [2.88, 5.224, 23.799], [2.865, 9.977, 16.289], [5.061, 5.897, 17.864], [2.881, 1.348, 22.329], [2.852, 0.802, 20.14], [8.133, 9.181, 23.432], [6.378, 2.782, 23.86], [6.38, 1.345, 22.335], [1.13, 3.932, 23.427], [8.128, 2.461, 22.046], [6.315, 1.234, 20.209], [2.882, 6.598, 22.329], [8.044, 5.35, 19.679], [4.639, 10.438, 21.847], [6.657, 9.338, 19.522], [2.882, 8.034, 23.855], [4.636, 5.188, 21.848], [4.631, 3.932, 23.43], [1.231, 1.832, 13.368], [2.948, 6.074, 20.139], [0.896, 10.383, 19.759], [8.131, 7.711, 22.043], [6.545, 6.192, 15.691], [4.864, 0.828, 17.856], [8.13, 5.185, 21.849], [8.366, 6.571, 14.778], [6.125, 2.464, 18.303], [4.718, 10.399, 19.708], [4.633, 7.712, 22.041], [9.878, 1.346, 22.332], [9.935, 1.154, 20.201], [9.13, 4.218, 18.483], [9.189, 5.177, 15.88], [6.241, 6.453, 20.225], [8.13, 10.436, 21.85], [6.469, 4.685, 12.065], [6.38, 5.222, 23.807], [5.993, 3.707, 16.74], [0.552, 6.112, 17.889], [2.114, 3.235, 16.628], [1.129, 10.437, 21.845], [1.141, 5.379, 19.7], [9.884, 8.034, 23.856], [5.946, 7.791, 18.477], [4.634, 9.182, 23.43], [1.128, 2.461, 22.038], [9.782, 7.797, 18.303], [4.22, 5.29, 15.335], [10.423, 6.105, 11.569], [9.875, 6.367, 20.194], [6.382, 6.596, 22.333], [4.631, 2.463, 22.04], [9.88, 6.597, 22.331], [6.381, 10.472, 23.808], [2.882, 10.475, 23.798], [4.176, 3.282, 19.026], [2.879, 2.784, 23.854], [9.782, 9.093, 19.872], [4.707, 5.009, 19.728], [1.174, 4.752, 14.893], [9.881, 2.784, 23.857], [7.832, 1.562, 18.146], [4.522, 8.912, 14.327], [7.717, 5.384, 13.304], [2.6, 2.348, 18.381], [6.891, 10.025, 13.269], [4.228, 8.616, 19.116], [5.258, 7.078, 14.379], [3.458, 1.173, 12.187], [9.326, 7.941, 16.131], [6.151, 0.52, 14.819], [10.011, 7.612, 13.631], [6.559, 3.99, 19.626], [9.983, 1.343, 14.257], [0.02, 4.075, 16.903], [7.518, 9.231, 11.355], [5.091, 3.399, 12.632], [1.328, 0.883, 17.995], [0.326, 10.16, 15.84], [10.034, 2.539, 15.875], [3.842, 2.275, 14.791], [5.02, 6.197, 12.532], [0.496, 7.882, 12.006], [3.494, 9.084, 12.702], [2.65, 3.634, 14.618], [5.078, 9.344, 11.709]]}, "structure_after_r2SCAN": {"cell_angstrom": [10.5, 10.5, 29.0], "elements": "Si Si Si O O O O O Si O O O O O O O O O Si O Si O O O Si O O O O O Si O Si O O Si Si O Si Si Si O O O Si O O O Si O O Si O Si Si O O O O O O O O Si O O O Si Si O Si Si Hf O O Hf Hf O Hf O O O O O O Hf O Hf O Hf Hf O O Hf Hf O O O O Hf O O Hf O O O O Hf Hf Hf O Hf O O O O O Hf O O O O O Hf O Hf Hf O Hf O O O Hf O Hf O O O O O Hf O O O O O Mg U O Mg O O O O O Mg U O O O O O O O U Mg U O", "tags": "101000110010010110110100101010110101100011110110011011010001100101011000122122212221121222221212122211121121112211112121112121221111222221211121111111111111111111111111", "positions_angstrom": [[3.473, 5.849, 11.884], [5.356, 6.507, 5.759], [5.588, 1.505, 9.039], [4.18, 5.397, 5.598], [1.628, 4.806, 5.527], [1.114, 8.47, 7.693], [4.851, 2.253, 10.263], [2.653, 4.693, 12.621], [8.049, 5.33, 5.971], [6.78, 2.412, 8.424], [8.82, 1.436, 12.598], [6.089, 2.103, 5.907], [2.906, 4.525, 7.822], [1.295, 1.136, 10.562], [0.042, 10.028, 5.895], [10.102, 3.636, 11.614], [8.744, 9.682, 17.543], [6.75, 5.894, 5.166], [2.822, 5.591, 9.058], [7.037, 8.114, 13.917], [1.043, 8.726, 6.101], [5.701, 7.98, 9.565], [2.514, 9.02, 5.542], [9.442, 9.755, 8.227], [0.357, 1.896, 9.413], [4.476, 9.098, 7.445], [0.765, 8.988, 10.239], [7.927, 3.803, 6.479], [1.563, 9.804, 12.523], [8.487, 1.21, 6.676], [0.156, 4.621, 10.39], [9.334, 1.759, 9.973], [0.017, 8.71, 8.851], [8.492, 10.254, 14.703], [3.513, 2.834, 5.886], [1.758, 0.938, 12.115], [8.914, 2.499, 11.394], [0.571, 7.324, 5.441], [4.574, 1.642, 6.258], [4.758, 7.742, 8.279], [4.775, 1.987, 11.858], [7.512, 3.308, 11.172], [6.149, 0.06, 9.479], [6.071, 1.096, 12.257], [0.358, 5.767, 5.88], [0.84, 3.423, 9.438], [5.711, 8.65, 16.627], [5.62, 6.753, 7.342], [9.351, 6.058, 8.405], [1.407, 5.711, 9.863], [9.237, 4.976, 9.57], [4.083, 9.208, 5.864], [3.861, 5.367, 10.337], [5.336, 5.133, 16.286], [9.804, 0.37, 7.099], [9.586, 7.441, 9.207], [4.896, 7.964, 5.14], [0.142, 5.61, 7.5], [4.504, 1.344, 7.863], [7.828, 6.886, 18.258], [2.634, 7.286, 12.04], [0.369, 1.413, 7.803], [4.37, 0.25, 5.441], [1.337, 10.088, 16.852], [9.456, 5.36, 5.144], [0.973, 8.912, 17.944], [3.315, 7.041, 8.446], [9.156, 9.544, 15.972], [6.12, 9.275, 10.453], [8.207, 6.273, 7.292], [3.06, 4.377, 6.199], [7.349, 2.369, 6.888], [4.666, 10.106, 15.923], [9.748, 5.185, 23.683], [6.251, 7.992, 23.738], [8.047, 0.14, 19.378], [1.001, 9.143, 23.307], [9.75, 10.435, 23.684], [7.998, 3.892, 23.312], [1.11, 3.611, 18.907], [1.0, 7.673, 21.917], [0.998, 5.149, 21.725], [2.748, 5.185, 23.678], [2.71, 9.949, 16.107], [4.944, 5.861, 17.751], [2.75, 1.309, 22.208], [2.721, 0.785, 20.018], [8.001, 9.142, 23.311], [6.246, 2.742, 23.739], [6.248, 1.306, 22.214], [0.999, 3.893, 23.306], [7.997, 2.422, 21.925], [6.184, 1.205, 20.085], [2.75, 6.559, 22.208], [7.92, 5.317, 19.562], [4.508, 10.398, 21.726], [6.524, 9.304, 19.409], [2.75, 7.995, 23.734], [4.505, 5.149, 21.727], [4.5, 3.893, 23.309], [1.168, 1.804, 13.336], [2.83, 6.046, 20.02], [0.759, 10.357, 19.637], [8.0, 7.672, 21.922], [6.447, 6.134, 15.592], [4.719, 0.799, 17.746], [7.998, 5.146, 21.728], [8.244, 6.538, 14.683], [6.005, 2.434, 18.187], [4.584, 10.361, 19.603], [4.502, 7.673, 21.92], [9.747, 1.307, 22.211], [9.805, 1.121, 20.066], [9.016, 4.172, 18.38], [9.079, 5.148, 15.775], [6.114, 6.422, 20.102], [7.999, 10.397, 21.729], [6.392, 4.672, 11.968], [6.249, 5.183, 23.686], [5.885, 3.668, 16.619], [0.454, 6.062, 17.769], [1.957, 3.183, 16.536], [0.998, 10.398, 21.724], [1.032, 5.352, 19.599], [9.752, 7.994, 23.734], [5.82, 7.762, 18.366], [4.503, 9.143, 23.309], [0.997, 2.422, 21.917], [9.666, 7.742, 18.198], [4.096, 5.266, 15.249], [10.416, 6.076, 11.623], [9.747, 6.342, 20.061], [6.251, 6.556, 22.212], [4.5, 2.424, 21.919], [9.749, 6.558, 22.21], [6.25, 10.433, 23.687], [2.751, 10.436, 23.677], [4.062, 3.253, 18.906], [2.747, 2.745, 23.732], [9.669, 9.05, 19.759], [4.585, 4.971, 19.616], [1.074, 4.751, 14.811], [9.75, 2.744, 23.736], [7.686, 1.496, 18.007], [4.498, 8.96, 14.211], [7.659, 5.388, 13.171], [2.484, 2.307, 18.308], [6.773, 9.999, 13.255], [4.095, 8.588, 18.994], [5.168, 7.093, 14.324], [3.407, 1.14, 12.161], [9.244, 7.905, 16.016], [6.047, 0.52, 14.786], [9.865, 7.708, 13.485], [6.438, 3.962, 19.497], [9.903, 1.3, 14.208], [-0.088, 4.054, 16.805], [7.489, 9.214, 11.361], [5.032, 3.395, 12.608], [1.215, 0.851, 17.872], [0.161, 10.184, 15.729], [9.883, 2.544, 15.774], [3.734, 2.254, 14.755], [4.954, 6.18, 12.509], [0.476, 7.863, 11.953], [3.448, 9.1, 12.607], [2.545, 3.61, 14.544], [5.046, 9.344, 11.64]]}, "run_times": ["melt and quench of 2 cells with the learned potential PET-MAD, 64 runs (168 atoms): 2,465 to 4,937 s each on 4 vCPUs (AMD EPYC, Intel Xeon).", "r²SCAN relaxation, 128 runs (168 atoms): 427 to 2,432 s each on 16 vCPUs (AMD EPYC, Intel Xeon).", "HSE06 single point, 4 runs (168 atoms): 837 to 1,033 s each on 16 vCPUs (AMD EPYC)."]}